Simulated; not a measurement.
{"formula": "BiGeF5", "space_group": "P1", "property": "dielectric response", "method": {"name": "r²SCAN perturbation theory, at 0 K", "program": "dft", "known_error": "In our tests of r²SCAN on salts of Pb or Bi, without spin–orbit coupling, the static permittivity was typically 17% from the measured one and up to 68% (12 crystals), and no electronic permittivity under 10 was compared with a measurement."}, "notes": ["r²SCAN can greatly overstate the polar distortion of a salt of Pb or Bi, and the frequencies and the static permittivity may then be well off.", "The indices and the reflectance, at normal incidence, hold well below the gap and above the vibrations, and the polarisability is by Clausius and Mossotti's relation. A single permittivity is a mean over directions, and the single index and the reflectance follow from the mean electronic permittivity. The principal indices are listed lowest first, and the birefringence is their spread.", "Tensors have x along a and y in the plane of a and b, and a Born tensor is that of the atom at its site's listed position, with a row for each direction of the field. An element's sites are numbered in the structure's order.", "The listed frequencies are harmonic, at Γ and transverse, with each degenerate set given once. Stability away from Γ wasn't calculated.", "The static permittivity is for a cell that keeps its shape, so it leaves out any part from a piezoelectric strain.", "The remaining notes are on the crystal's structure and ground state.", "Without spin–orbit coupling, the gap in r²SCAN of a compound of Pb, Bi or Po can be far wider than the real one, as it is in PbTe and Bi₂Te₃.", "With spin–orbit coupling a gap in r²SCAN is usually too narrow, so it needn't be nearer the real one than the gap without."], "caution": "The crystal's structure or ground state is in some doubt; see the notes after the results.", "values": {"static_permittivity": 15.6, "electronic_permittivity": 2.93, "ionic_permittivity": 12.7, "refractive_index": 1.71, "principal_refractive_indices": [1.693, 1.707, 1.733], "birefringence": 0.04, "reflectance_below_the_gap": 0.069, "electronic_polarisability_Å3_per_formula_unit": 10.5, "static_permittivity_tensor": [[11.5, -0.3, 1.7], [-0.3, 23.4, 0.6], [1.7, 0.6, 12.0]], "electronic_permittivity_tensor": [[2.87, 0, 0.01], [0, 3.0, 0.01], [0.01, 0.01, 2.91]], "born_charges_e": [{"site": "Bi1", "mean": 4.55, "tensor": [[4.11, -0.26, -0.14], [0.02, 5.19, -0.28], [-0.15, -0.14, 4.37]]}, {"site": "Bi2", "mean": 4.59, "tensor": [[4.7, 0.23, 0.07], [-0.21, 5.1, 0.23], [-0.03, 0.24, 3.96]]}, {"site": "Ge1", "mean": 2.59, "tensor": [[2.49, 0.09, -0.03], [0.06, 2.38, 0.19], [0.18, 0.04, 2.9]]}, {"site": "Ge2", "mean": 2.41, "tensor": [[2.2, -0.33, 0.04], [-0.14, 2.24, -0.23], [0.01, -0.17, 2.79]]}, {"site": "F1", "mean": -1.47, "tensor": [[-1.43, -0.48, -1.12], [-0.45, -1.06, -0.13], [-0.89, -0.14, -1.93]]}, {"site": "F2", "mean": -1.4, "tensor": [[-0.58, -0.01, 0.12], [0.19, -1.73, 0.86], [-0.02, 0.93, -1.9]]}, {"site": "F3", "mean": -1.32, "tensor": [[-1.14, 0.39, 0.83], [0.4, -0.7, -0.47], [1.13, -0.59, -2.11]]}, {"site": "F4", "mean": -1.56, "tensor": [[-1.91, 0.86, 0.19], [0.91, -1.93, 0.03], [0.15, 0.07, -0.85]]}, {"site": "F5", "mean": -1.46, "tensor": [[-1.25, -0.9, -0.01], [-0.69, -1.91, 0.11], [0.04, 0.14, -1.23]]}, {"site": "F6", "mean": -1.24, "tensor": [[-1.26, 0.63, 0.91], [0.66, -0.99, -0.54], [0.7, -0.32, -1.45]]}, {"site": "F7", "mean": -1.27, "tensor": [[-0.87, -0.33, -0.1], [-0.35, -1.47, 0.8], [-0.2, 0.42, -1.47]]}, {"site": "F8", "mean": -1.46, "tensor": [[-1.7, -0.77, 0.03], [-0.99, -2.12, 0.11], [-0.03, 0.1, -0.55]]}, {"site": "F9", "mean": -1.52, "tensor": [[-1.72, 1.31, 0.1], [1.3, -2.18, -0.05], [0.2, -0.15, -0.65]]}, {"site": "F10", "mean": -1.43, "tensor": [[-1.62, -0.41, -0.89], [-0.71, -0.82, -0.63], [-1.1, -0.42, -1.87]]}], "infrared_active_frequencies_cm-1": [40, 57, 62, 72, 79, 86, 93, 100, 105, 111, 114, 122, 130, 136, 149, 154, 164, 166, 174, 200, 210, 221, 228, 232, 242, 260, 273, 287, 296, 308, 322, 343, 363, 383, 392, 424, 483, 518, 531], "permittivity_that_each_adds": [0.15, 0.55, 0.25, 0.17, 0.54, 0.48, 1.51, 0.4, 0.17, 0.86, 0.12, 0.91, 0.12, 1.25, 0.39, 0.35, 0.73, 0.59, 0.05, 0.12, 0.32, 0.53, 0.1, 0.0, 0.09, 0.32, 0.1, 0.05, 0.25, 0.06, 0.29, 0.29, 0.1, 0.12, 0.15, 0.04, 0.08, 0.12, 0.0], "other_optical_frequencies_cm-1": [], "highest_polar_longitudinal_frequency_cm-1": 576}, "structure": {"cell": {"a": 4.938, "b": 6.8, "c": 7.163, "alpha": 97.31, "beta": 107.9, "gamma": 93.8}, "sites": [["Bi", "1a", 0, 0, 0], ["Bi", "1a", 0.4874, 0.4942, 0.0231], ["Ge", "1a", 0.1819, 0.736, 0.4634], ["Ge", "1a", 0.7424, 0.2378, 0.561], ["F", "1a", 0.0941, 0.2777, 0.7887], ["F", "1a", 0.1046, 0.9684, 0.3376], ["F", "1a", 0.0682, 0.8384, 0.6738], ["F", "1a", 0.1177, 0.6597, 0.0518], ["F", "1a", 0.3078, 0.3032, 0.1862], ["F", "1a", 0.5937, 0.4268, 0.6988], ["F", "1a", 0.6308, 0.0429, 0.6954], ["F", "1a", 0.6102, 0.8367, 0.9966], ["F", "1a", 0.7506, 0.2293, 0.0717], ["F", "1a", 0.7841, 0.6256, 0.3326]], "relaxed_in": "r²SCAN", "starting_structure": "a calculated one from the Alexandria database"}, "ground_state": {"method": "r²SCAN", "program": "dft", "energy_above_hull_meV_per_atom": 47, "magnetic_order": "none"}, "notes_on_the_results": {"notes": ["Of the 12.7 that the ions add to the mean permittivity, 1.51 comes from the vibration at 93 cm⁻¹ (kinetic energy 79% F and 15% Bi) and 1.25 from that at 136 cm⁻¹ (84% F). The lowest vibration that adds 0.1 or more is at 40 cm⁻¹ (43% F, 30% Bi and 27% Ge), and adds 0.15. The polar vibrations' mean frequency, weighted by what each adds and taken over inverse squares, is 109 cm⁻¹.", "The lowest optical vibration's kinetic energy is 43% F, 30% Bi and 27% Ge, and the highest one's 87% F and 12% Ge.", "The remaining notes are on the crystal's structure and ground state.", "The crystal's relaxation moved far from the starting structure."]}, "run_times": {"this_property": ["r²SCAN DFPT Γ-point phonons, permittivity and Born charges with their ground state (14 atoms, 45 k-points, further k-points of its own for the field's response): 42 s on 16 vCPUs (AMD EPYC)."]}}